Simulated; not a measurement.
{"formula": "Na4ZnAs2", "space_group": "R-3m", "property": "relaxed structure and formation energy", "method": {"name": "r²SCAN+rVV10", "program": "dft"}, "notes": ["A learned potential took the relaxation's first steps, and DFT finished it. No distortion of lower symmetry was looked for, except any that an order of spins or orbitals brings, so the crystal may be unstable against one.", "The hull is built from a list of measured and predicted phases of these elements, in the same method. Most of those were relaxed by a learned potential and then loosely by DFT, which in a few left the potential's cell as it was.", "A label such as Na1 counts that element's sites, in the structure's order.", "The formation energy is relative to bcc Na, hcp Zn and grey As.", "Our list of phases has no other structure of this formula, so none was compared."], "caution": "Some of these results are doubtful; see the notes after them.", "structure": {"cell": {"a": 5.051, "c": 25.02}, "sites": [["Na", "6c", 0, 0, 0.2086], ["Na", "6c", 0, 0, 0.3957], ["Zn", "3a", 0, 0, 0], ["As", "6c", 0, 0, 0.0909]], "relaxed_in": "r²SCAN+rVV10", "before_relaxation": {"source": "a calculated one, made by putting other elements into a structure from the Materials Project or the Crystallography Open Database and relaxing it with the learned potential PET-OMat", "space_group": "R-3m", "cell": {"a": 5.106, "c": 25.454}, "sites": [["Na", "6c", 0, 0, 0.2088], ["Na", "6c", 0, 0, 0.3964], ["Zn", "3a", 0, 0, 0], ["As", "6c", 0, 0, 0.0909]]}}, "values": {"formation_energy_eV_per_atom": -0.524, "energy_above_hull_meV_per_atom": 14, "cohesive_energy_eV_per_atom": 2.29, "band_gap_eV": 0.99, "gap_is_direct": false, "least_direct_gap_eV": 1.15, "density_g_per_cm3": 2.77, "volume_Å3_per_atom": 26.33, "magnetic_order": "none", "dimensions_of_bonding": 3, "is_polar": false, "nearest_neighbours_Å": {"Zn–As": 2.28, "Na–As": 2.94}, "neighbours": {"Na1": "4 As (1 at 2.94 and 3 at 3.04 Å) [NaAs₄ tetrahedron, angles 106 to 113°]", "Na2": "3 As at 3.00 Å [NaAs₃, with angles of 115°]", "Zn": "2 As at 2.28 Å (180° apart)", "As": "1 Zn at 2.28 Å and 7 Na (1 at 2.94, 3 at 3.00 and 3 at 3.04 Å) [AsZnNa₇ cube]"}, "shortest_distances_of_other_pairs_Å": {"Na–Zn": 3.31, "Na–Na": 3.31}, "lowest_mixture_of_other_formulas": [{"formula": "Na3As", "space_group": "P6_3/mmc", "share_of_atoms": 0.571, "formation_energy_eV_per_atom": -0.544, "structure_is_from": "the Materials Project"}, {"formula": "NaZnAs", "space_group": "P4/nmm", "share_of_atoms": 0.429, "formation_energy_eV_per_atom": -0.53, "structure_is_from": "the Materials Project"}], "energy_above_that_mixture_meV_per_atom": 14}, "notes_on_the_results": {"notes": ["Through its 4 As, Na1 shares edges with 6 Na, and corners with 12 Na (Na–As–Na 104 to 178°). Through its 3 As, Na2 shares edges with 3 Na, and corners with 12 Na (Na–As–Na 104 to 178°). That count leaves out Zn.", "The relaxed crystal is itself among the listed phases, one built by analogy with a form of K₄ZnAs₂.", "No moments survive from a start with parallel spins.", "The band gap is indirect, from the zone-boundary point k = (0, 0, 1.5) to Γ. The least direct gap lies at Γ. Here k is in the reciprocal axes of the conventional cell.", "At its size, the gap in r²SCAN+rVV10 is typically 20 to 40% too narrow, by our tests, and can be under half the real one."], "on_the_method": {"known_error": "On compounds with a large volume per atom in our tests, it missed measured formation enthalpies by 0.06 eV per atom and volumes by 1.7% on average. Its competing phases and elements may have used any of our builds. Put on one zero, their energies agreed within 0.13 meV per atom in nine of ten, but about one magnetic run in fifty ended in another state."}}, "run_times": {"relaxation_and_ground_state": ["r²SCAN+rVV10 single point, 2 runs (7 atoms): 5 s (242 k-points) and 7 s (49 k-points, spin-polarised) on 4 vCPUs (Intel Xeon).", "r²SCAN+rVV10 relaxation (7 atoms, 49 k-points, 5 steps): 10 s on 4 vCPUs (Intel Xeon).", "r²SCAN+rVV10 single point with band energies, 2 runs (7 atoms, 108 k-points): 7 s (bands at 6 k-points) and 17 s (bands at 88 k-points) on 4 vCPUs (Intel Xeon).", "Together these used 3.1 vCPU-minutes."]}}